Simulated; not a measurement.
{"material": "amorphous SiO₂/largely crystalline HfO₂ with an oxide layer of 50% Al and 50% In", "family": "dipole layers between amorphous silica and largely crystalline hafnia", "design": {"dopant": "Al", "codopant": "In", "share": 50}, "added_cations_1e14_per_cm2": {"Al": 3.63, "In": 3.63}, "method": "Learned potentials made this structure. NEP89 quenched the two films, and PET-MAD relaxed them, and then, with every mass set to 25 u, melted the middle of the stack at 5000 K, held it at 3200 K for 4.5 ps, cooled it to 1400 K in 9 ps and then to 100 K, and relaxed it. r²SCAN at 500 eV (PAW, Γ point, dipole correction) then relaxed it for up to 12 steps, towards 0.12 eV/Å. Atoms tagged 0 stayed where the potentials put them, and those tagged 2 moved as one body. The undoped stacks' and crystalline oxides' values were calculated beforehand in the DFT code, with the same PAW files. A threshold shift is the vacuum step of a blank, which is the same stack with a layer of HfO₂, less this stack's.", "check_against_measurements": "This method missed its check: for six elements, differences between mean shifts were 0.32 V off, where 0.25 was allowed and predicting no change gives 0.44. That supports a large change's direction, and not its size. The other quantities are unchecked. Measured with Al alone, in other stacks: +40 mV for each 10¹⁴/cm² (Suarez-Segovia et al., IEEE Electron Device Letters), and +0.12 V for 0.56 nm of its oxide (Zheng et al., IEEE Transactions on Electron Devices, 2022). No measured shift was compared for In.", "limits": "There is no silicon channel, gate metal or fixed charge, and the layer was put at the interface by hand. The potentials have no explicit long-range electrostatics. PET-MAD's energies favour large dipoles more than r²SCAN's do, so it probably exaggerates differences between layers. The slab's free faces can set its gap. The melt's height is fixed by an assumed volume for each oxide, which the added thickness mostly repeats.", "note": "This is one small glass. Its step scatters from glass to glass by 0.6 to 1.2 V, depending on the layer, so only the mean of many is a prediction. A state's shares are as the DFT code divides it among the atoms, and another division would give other shares.", "zero_of_the_shifts": "The blank only adds HfO₂ to HfO₂, which should shift nothing, yet its vacuum step lies 0.26 ± 0.05 V from that of the stack with no layer, for an unknown cause. So the zero of these shifts is unsure by about that much, and those from the blank were mostly more negative than the measured ones.", "threshold_shift_of_all_cells_V": {"mean": 0.037, "standard_error": 0.075, "cells": 128, "mean_from_the_stack_with_no_layer": 0.302}, "r2SCAN": {"vacuum_step_hafnia_less_silica_eV": -1.766, "slab_gap_eV": 3.328, "highest_filled_state_shares": {"O": 0.95, "Si": 0.04, "Hf": 0.0, "In": 0.01, "Al": 0.0}, "lowest_empty_state_shares": {"O": 0.5, "Si": 0.02, "Hf": 0.1, "In": 0.35, "Al": 0.03}, "threshold_shift_V": 0.97, "largest_force_left_eV_per_angstrom": 0.108, "dopants": {"Al": {"effective_coordination_number": 3.88, "oxygen_bond_angstrom": 1.78, "share_of_its_oxygens_on_Si": 0.07, "share_of_its_oxygens_on_Hf": 0.86}, "In": {"effective_coordination_number": 3.99, "oxygen_bond_angstrom": 2.075, "share_of_its_oxygens_on_Si": 0.35, "share_of_its_oxygens_on_Hf": 0.59}}, "Si_O_Si_bridges": 44, "oxygens_on_one_Si": 8, "O_O_bonds": 0}, "structure_from_the_learned_potentials": {"cell_angstrom": [10.5, 10.5, 29.0], "elements": "O Si O O Si O O O Si O O O Si Si O O Si O O Si Si Si O O O O O O O Si Si O O Si O Si Si O Si O O O O O O O Si O O Si O Si O Si O Si O O O Si O O O Si O O Si Si O O O O O O Hf O O Hf O Hf O Hf O O Hf O O O O O O Hf O O Hf Hf O O Hf O Hf O O O O O O Hf Hf Hf O Hf O Hf Hf O Hf O O O O Hf O O O Hf Hf O O Hf O O O Hf O O Hf O O O Hf O O O In Al O O O O O Al O In O In O O In O O Al Al O", "tags": "11101001111001111000000001101101110011010000100011111010011010010000101122212222121121212211212111112211211111222112112211221221122212111222122111111111111111111111", "positions_angstrom": [[0.167, 8.102, 12.532], [9.467, 9.166, 12.24], [5.954, 6.157, 9.224], [5.727, 4.44, 7.456], [4.167, 7.091, 11.937], [9.86, 3.636, 6.057], [4.069, 10.345, 7.795], [7.433, 7.747, 10.429], [1.993, 1.455, 11.067], [7.137, 4.033, 9.935], [7.376, 5.919, 12.357], [3.89, 1.062, 5.453], [5.192, 7.603, 6.241], [5.193, 0.547, 13.72], [0.968, 4.589, 9.874], [3.266, 5.66, 9.09], [1.693, 5.929, 9.305], [2.062, 2.992, 5.805], [9.553, 6.292, 6.215], [6.739, 4.906, 8.614], [4.602, 10.347, 6.25], [10.162, 10.208, 6.683], [0.714, 2.523, 7.993], [4.682, 3.587, 5.369], [3.867, 2.398, 7.711], [8.061, 8.517, 12.801], [2.214, 0.328, 12.146], [0.279, 1.008, 5.885], [8.923, 2.297, 9.273], [8.447, 8.609, 9.518], [3.622, 2.554, 6.092], [1.383, 7.103, 10.392], [4.913, 2.893, 11.582], [7.083, 7.467, 11.985], [6.201, 0.14, 6.418], [4.479, 6.776, 9.084], [1.3, 7.084, 12.014], [0.525, 1.379, 10.422], [4.22, 1.172, 8.737], [3.046, 1.293, 9.865], [7.399, 4.626, 5.481], [4.439, 8.884, 5.543], [8.222, 4.952, 7.928], [5.248, 6.187, 5.446], [5.604, 1.277, 9.583], [1.017, 6.368, 7.922], [5.783, 4.693, 5.864], [9.318, 7.638, 8.55], [0.938, 5.482, 12.365], [0.628, 4.19, 11.4], [4.713, 9.674, 14.442], [5.828, 1.668, 11.174], [9.659, 0.071, 13.014], [8.778, 4.847, 6.381], [5.552, 7.823, 12.425], [7.301, 9.563, 6.92], [8.658, 9.953, 6.141], [1.831, 3.031, 11.805], [5.477, 0.378, 12.118], [10.303, 7.266, 7.306], [7.439, 2.02, 11.466], [10.142, 0.188, 8.237], [4.367, 7.405, 7.611], [8.292, 3.072, 10.544], [7.586, 9.566, 8.523], [0.325, 8.695, 6.652], [10.347, 1.604, 9.004], [0.586, 2.57, 6.377], [9.565, 3.681, 11.438], [6.732, 8.081, 6.518], [9.348, 9.399, 10.623], [4.167, 7.66, 10.38], [8.762, 9.501, 21.617], [5.263, 6.779, 21.816], [1.764, 8.253, 23.202], [8.359, 6.007, 17.774], [3.505, 1.857, 23.626], [0.01, 0.416, 22.096], [5.256, 4.249, 21.62], [0.01, 5.665, 22.103], [1.404, 2.221, 14.762], [5.265, 8.252, 23.207], [2.736, 7.59, 12.617], [1.633, 3.429, 19.173], [7.011, 0.415, 22.103], [3.982, 1.618, 14.026], [7.009, 1.854, 23.631], [8.894, 0.239, 18.308], [0.013, 9.548, 23.569], [1.761, 6.778, 21.814], [6.271, 4.582, 16.118], [7.386, 9.65, 17.563], [1.76, 1.529, 21.81], [9.319, 8.28, 17.583], [8.757, 3.001, 23.207], [1.132, 5.371, 18.367], [3.514, 1.526, 19.987], [3.897, 7.798, 16.438], [3.632, 3.799, 19.395], [3.079, 4.769, 17.607], [1.757, 3.0, 23.203], [7.016, 9.548, 23.579], [5.435, 6.083, 18.005], [8.719, 10.26, 15.873], [3.512, 7.108, 23.626], [1.613, 7.136, 17.801], [0.486, 4.261, 16.8], [8.728, 1.7, 19.577], [0.016, 9.996, 16.94], [4.431, 5.718, 16.224], [0.009, 1.854, 23.627], [3.511, 5.665, 22.101], [8.762, 6.779, 21.815], [2.238, 3.166, 16.168], [1.741, 1.329, 18.939], [8.76, 1.532, 21.814], [8.518, 1.001, 14.364], [3.972, 8.535, 19.071], [3.515, 9.551, 23.578], [0.014, 7.106, 23.63], [0.374, 1.612, 17.289], [8.648, 7.061, 19.471], [5.268, 9.499, 21.621], [5.261, 1.528, 21.817], [7.1, 5.815, 19.961], [8.764, 8.252, 23.204], [7.01, 5.664, 22.104], [8.548, 3.181, 18.148], [3.684, 5.701, 19.996], [3.51, 0.415, 22.1], [7.0, 4.297, 23.581], [1.767, 9.5, 21.616], [1.781, 9.919, 18.095], [5.257, 3.003, 23.205], [5.747, 0.093, 17.267], [5.496, 3.289, 18.742], [5.24, 7.252, 19.641], [8.751, 4.251, 21.623], [7.014, 7.105, 23.631], [1.757, 4.25, 21.62], [6.888, 4.592, 18.015], [0.002, 4.297, 23.577], [3.506, 4.3, 23.578], [6.961, 0.893, 19.938], [3.699, 3.683, 12.966], [2.803, 8.418, 17.774], [0.052, 1.038, 20.031], [3.186, 2.018, 17.507], [4.169, 5.511, 12.15], [3.438, 4.354, 15.013], [6.599, 1.051, 14.335], [8.448, 7.196, 16.419], [8.951, 2.661, 15.284], [7.167, 5.538, 14.308], [1.095, 9.73, 15.397], [2.157, 0.399, 14.134], [7.002, 8.34, 19.149], [5.382, 6.648, 14.742], [5.151, 1.17, 18.809], [10.336, 5.968, 19.818], [8.853, 6.271, 15.083], [5.263, 8.316, 15.358], [9.757, 2.953, 16.765], [6.917, 8.194, 16.202]]}, "structure_after_r2SCAN": {"cell_angstrom": [10.5, 10.5, 29.0], "elements": "O Si O O Si O O O Si O O O Si Si O O Si O O Si Si Si O O O O O O O Si Si O O Si O Si Si O Si O O O O O O O Si O O Si O Si O Si O Si O O O Si O O O Si O O Si Si O O O O O O Hf O O Hf O Hf O Hf O O Hf O O O O O O Hf O O Hf Hf O O Hf O Hf O O O O O O Hf Hf Hf O Hf O Hf Hf O Hf O O O O Hf O O O Hf Hf O O Hf O O O Hf O O Hf O O O Hf O O O In Al O O O O O Al O In O In O O In O O Al Al O", "tags": "11101001111001111000000001101101110011010000100011111010011010010000101122212222121121212211212111112211211111222112112211221221122212111222122111111111111111111111", "positions_angstrom": [[0.158, 8.132, 12.53], [9.472, 9.216, 12.244], [5.957, 6.161, 9.226], [5.727, 4.44, 7.456], [4.171, 7.134, 11.92], [9.86, 3.636, 6.057], [4.069, 10.345, 7.795], [7.459, 7.746, 10.44], [2.002, 1.504, 11.053], [7.148, 4.053, 9.944], [7.457, 5.979, 12.408], [3.89, 1.062, 5.453], [5.192, 7.603, 6.241], [5.317, 0.666, 13.762], [0.952, 4.616, 9.878], [3.262, 5.667, 9.11], [1.688, 5.948, 9.309], [2.062, 2.992, 5.805], [9.553, 6.292, 6.215], [6.739, 4.906, 8.614], [4.602, 10.347, 6.25], [10.162, 10.208, 6.683], [0.714, 2.523, 7.993], [4.682, 3.587, 5.369], [3.867, 2.398, 7.711], [8.056, 8.59, 12.809], [2.249, 0.407, 12.159], [0.279, 1.008, 5.885], [8.928, 2.31, 9.266], [8.457, 8.619, 9.519], [3.622, 2.554, 6.092], [1.376, 7.129, 10.388], [4.92, 2.917, 11.561], [7.105, 7.508, 12.0], [6.201, 0.14, 6.418], [4.479, 6.776, 9.084], [1.296, 7.12, 12.008], [0.527, 1.396, 10.426], [4.22, 1.172, 8.737], [3.044, 1.306, 9.854], [7.399, 4.626, 5.481], [4.439, 8.884, 5.543], [8.222, 4.952, 7.928], [5.248, 6.187, 5.446], [5.604, 1.279, 9.586], [1.017, 6.368, 7.922], [5.783, 4.693, 5.864], [9.318, 7.638, 8.55], [0.927, 5.52, 12.366], [0.632, 4.222, 11.406], [4.964, 9.794, 14.526], [5.846, 1.693, 11.166], [9.698, 0.117, 13.033], [8.778, 4.847, 6.381], [5.563, 7.843, 12.399], [7.301, 9.563, 6.92], [8.658, 9.953, 6.141], [1.842, 3.074, 11.793], [5.529, 0.435, 12.16], [10.303, 7.266, 7.306], [7.455, 2.039, 11.448], [10.142, 0.188, 8.237], [4.367, 7.405, 7.611], [8.307, 3.089, 10.536], [7.586, 9.566, 8.523], [0.325, 8.695, 6.652], [10.347, 1.604, 9.004], [0.586, 2.57, 6.377], [9.572, 3.696, 11.447], [6.732, 8.081, 6.518], [9.342, 9.431, 10.626], [4.167, 7.687, 10.362], [8.948, 9.708, 21.646], [5.449, 6.985, 21.846], [1.95, 8.459, 23.231], [8.554, 6.166, 17.806], [3.691, 2.064, 23.655], [0.196, 0.623, 22.125], [5.442, 4.456, 21.649], [0.196, 5.872, 22.132], [1.54, 2.441, 14.784], [5.451, 8.458, 23.236], [2.738, 7.623, 12.597], [1.854, 3.576, 19.214], [7.197, 0.621, 22.132], [4.073, 1.707, 14.066], [7.195, 2.061, 23.66], [9.068, 0.427, 18.33], [0.199, 9.754, 23.598], [1.947, 6.985, 21.843], [6.474, 4.707, 16.156], [7.565, 9.808, 17.633], [1.946, 1.735, 21.839], [9.513, 8.445, 17.646], [8.943, 3.208, 23.236], [1.32, 5.508, 18.413], [3.702, 1.641, 20.014], [4.081, 7.924, 16.469], [3.842, 3.975, 19.436], [3.291, 4.9, 17.636], [1.943, 3.207, 23.232], [7.202, 9.755, 23.608], [5.631, 6.23, 18.026], [8.86, 10.42, 15.911], [3.698, 7.315, 23.655], [1.819, 7.26, 17.846], [0.679, 4.403, 16.848], [8.912, 1.872, 19.601], [0.177, 10.161, 16.982], [4.624, 5.853, 16.234], [0.195, 2.06, 23.656], [3.697, 5.872, 22.13], [8.948, 6.985, 21.844], [2.434, 3.317, 16.208], [1.932, 1.474, 18.976], [8.946, 1.738, 21.843], [8.627, 1.13, 14.389], [4.184, 8.693, 19.07], [3.701, 9.757, 23.607], [0.2, 7.312, 23.66], [0.565, 1.768, 17.329], [8.842, 7.219, 19.498], [5.454, 9.706, 21.65], [5.447, 1.734, 21.846], [7.286, 5.977, 19.993], [8.95, 8.459, 23.233], [7.196, 5.87, 22.134], [8.743, 3.34, 18.164], [3.857, 5.88, 20.018], [3.696, 0.621, 22.129], [7.186, 4.503, 23.61], [1.953, 9.706, 21.646], [1.946, 10.051, 18.123], [5.443, 3.209, 23.235], [5.926, 0.222, 17.292], [5.696, 3.446, 18.786], [5.43, 7.395, 19.65], [8.937, 4.458, 21.652], [7.2, 7.311, 23.661], [1.943, 4.456, 21.649], [7.095, 4.747, 18.039], [0.188, 4.503, 23.606], [3.692, 4.506, 23.607], [7.141, 1.079, 19.958], [3.761, 3.738, 12.97], [2.986, 8.559, 17.799], [0.233, 1.2, 20.058], [3.38, 2.143, 17.53], [4.181, 5.555, 12.144], [3.639, 4.475, 15.04], [6.713, 1.282, 14.317], [8.66, 7.364, 16.463], [9.12, 2.783, 15.303], [7.4, 5.655, 14.373], [1.223, 9.903, 15.42], [2.192, 0.6, 14.126], [7.196, 8.498, 19.217], [5.623, 6.796, 14.803], [5.324, 1.336, 18.804], [10.528, 6.134, 19.863], [9.069, 6.446, 15.123], [5.482, 8.447, 15.437], [9.95, 3.097, 16.771], [7.121, 8.338, 16.288]]}, "run_times": ["melt and quench of 2 cells with the learned potential PET-MAD, 64 runs (164 atoms): 1,983 to 5,738 s each on 4 vCPUs (AMD EPYC, Intel Xeon).", "r²SCAN relaxation, 128 runs (164 atoms): 97 to 1,461 s each on 16 vCPUs (AMD EPYC, Intel Xeon).", "HSE06 single point, 4 runs (164 atoms): 412 to 609 s each on 16 vCPUs (AMD EPYC)."]}